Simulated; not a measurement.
{"property": "binding energies and charge levels of a defect pair", "host": "wurtzite GaN", "formula": "GaN", "space_group": "P6_3mc", "defect": "Mn on a site of Ga next to an interstitial F", "symbol": "Mn_Ga–F_i", "method": "The defects' values and the gaps are calculated by DFT, and not measured. The main ones are the hybrid HSE06's, with r²SCAN's beside them where those were obtained. The program is the DFT code, a plane-wave PAW code, at 420 eV, with one mean-value k-point in each supercell. In every functional the cell is held at r²SCAN's lattice, and the host's sites and the distances between them are r²SCAN's. At each charge r²SCAN relaxed many starts in the small cell (sites, bonds made or broken, spins and random moves), and the best of those in the main cell. HSE06 then relaxed the best few at the charges that might be stable, with further starts where a carrier might settle on one atom. Charged cells have Kumagai and Oba's correction (Phys. Rev. B 89, 195205), by our own code, with the static permittivity. Band edges are the perfect crystal's in the same functional, a hybrid's from a coarse mesh plus r²SCAN's change to a fine one, and they aren't shifted to the measured gap. As a check of the size, r²SCAN's lowest structures were relaxed again in the large cell. There is no spin–orbit coupling, dispersion term or vibrational energy. Each run's spin is collinear and fixed. Open shells with no net spin were tried only on dangling bonds in a covalent crystal, or where some moments had turned over by themselves. Holes on separate anions were mostly tried only with parallel spins, so their net spin is undecided.", "known_error": "Against 60 measured levels of pairs, most of them in Si and none a deep one in an oxide, this method's HSE06 missed by 0.09 eV on average and by at most 0.42, so close levels or spins may be in the wrong order, and 14 of the 60 came out metastable or at or beyond a band's edge. Against 18 measured binding energies HSE06 missed by 0.21 eV on average and by at most 0.74, nearly always binding too strongly. Other functionals' values weren't checked against measurements. Levels in wide-gap oxides and nitrides are probably less sure, since they move with the share of exact exchange. The large cell moved about 95% of r²SCAN's levels and bindings by 0.09 eV or less, though it tends to move a layered host's further. Searching 61 defects again, with three times the random moves, found a lower state in HSE06 for 5 of them, by 0.2 to 0.5 eV, and at 7 of 183 stable charges.", "definitions": "The two parts are nearest neighbours of their kinds of site, and an interstitial lies beside its partner or on an atom beside it. A binding energy is the separate parts' energy less the pair's, so it's positive where they attract. At a fixed charge the parts share it in the cheapest way that their counted states allow, which may leave a hole (h⁺) or an electron (e⁻) to the crystal. At a given Fermi level each has its own stable charge, and electrons come and go at that level. A neutral defect is the lowest of its neutral state and its charged ones with their carriers given to the crystal, at the band's edge or self-trapped. Each charge has the lowest sites, shape and spin that were found for it, so a level may join states on unlike sites. Levels are thermodynamic. Stable charges, structures and unlabelled values are HSE06's. A level at or just beyond an edge is of a localised state, and may lie inside the real gap, above all where HSE06's is too narrow. Another functional's values are for the same charges, from its own valence band, and may lie outside its own gap. They're left out where no such state was obtained in it, or its lowest isn't counted. A state isn't counted if a carrier has over 30% of its weight spread on the far half of the atoms, so shallow, hydrogen-like levels are missing, and such a donor or acceptor shows as charged across the gap. Nor is one in which the host breaks down at an extreme charge, by joining its anions with more holes than the parts bring or by further atoms leaving their sites, though most that have a milder charge's shape do count, as do most pairs with v_O at +2. Such states weren't searched in full. A state's energy is its cell's less the perfect cell's, with its electrons exchanged at the valence band's top and no reservoir for its atoms. Its nearest atoms are in Å from its middle. An atom's moment is the spin in its share of the cell, which can be a neighbour's dangling bond's. A small v is a vacancy.", "notes_with_values_in_HSE06_unless_they_name_another_method": ["Some of these results are doubtful; see the notes after them."], "band_gap_eV": {"HSE06": 3.2, "r2SCAN": 2.35}, "binding_energies": {"at_fixed_charge": [{"reaction": "Mn_Ga(+1) + F_i(+1) → Mn_Ga–F_i(+2)", "binding_eV": {"HSE06": 0.51, "r2SCAN": 1.29, "r2SCAN_in_the_large_cell": 1.34}}, {"reaction": "Mn_Ga(+1) + F_i(0) → Mn_Ga–F_i(+1)", "binding_eV": {"HSE06": 1.15, "r2SCAN": 1.56, "r2SCAN_in_the_large_cell": 1.57}}, {"reaction": "Mn_Ga(+1) + F_i(-1) → Mn_Ga–F_i(0)", "binding_eV": {"HSE06": 1.34, "r2SCAN": 1.29, "r2SCAN_in_the_large_cell": 1.29}}, {"reaction": "Mn_Ga(0) + F_i(-1) → Mn_Ga–F_i(-1)", "binding_eV": {"HSE06": 1.12, "r2SCAN": 1.09, "r2SCAN_in_the_large_cell": 1.09}}, {"reaction": "Mn_Ga(-1) + F_i(-1) → Mn_Ga–F_i(-2)", "binding_eV": {"HSE06": -0.26, "r2SCAN": -0.26, "r2SCAN_in_the_large_cell": -0.24}}], "by_fermi_level_in_HSE06": [{"fermi_level": "the valence band's top", "reaction": "Mn_Ga(+2) + F_i(+1) + e⁻ → Mn_Ga–F_i(+2)", "binding_eV": {"HSE06": 0.07}}, {"fermi_level": "mid-gap", "reaction": "Mn_Ga(0) + F_i(-1) → Mn_Ga–F_i(-1)", "binding_eV": {"HSE06": 1.12}}, {"fermi_level": "the conduction band's bottom", "reaction": "Mn_Ga(-1) + F_i(-1) → Mn_Ga–F_i(-2)", "binding_eV": {"HSE06": -0.26}}], "between_neutral_defects_in_HSE06": {"binding_eV": {"HSE06": 1.53}, "with_their_carriers_in_the_crystal": []}}, "stable_charges_in_HSE06": [2, 1, 0, -1, -2], "charge_transition_levels": [{"transition": "(+2/+1)", "above_valence_band_eV": {"HSE06": 0.14, "r2SCAN": -0.23, "r2SCAN_in_the_large_cell": -0.18}, "below_conduction_band_in_HSE06_eV": 3.06}, {"transition": "(+1/0)", "above_valence_band_eV": {"HSE06": 0.48, "r2SCAN": 0.43, "r2SCAN_in_the_large_cell": 0.42}, "below_conduction_band_in_HSE06_eV": 2.71}, {"transition": "(0/-1)", "above_valence_band_eV": {"HSE06": 1.08, "r2SCAN": 1.01, "r2SCAN_in_the_large_cell": 1.0}, "below_conduction_band_in_HSE06_eV": 2.12}, {"transition": "(-1/-2)", "above_valence_band_eV": {"HSE06": 2.99, "r2SCAN": 2.77, "r2SCAN_in_the_large_cell": 2.75}, "below_conduction_band_in_HSE06_eV": 0.21}], "parts_alone": {"Mn_Ga": {"stable_charges_in_HSE06": [2, 1, 0, -1], "charge_transition_levels": [{"transition": "(+2/+1)", "above_valence_band_eV": {"HSE06": 0.44, "r2SCAN": 0.38, "r2SCAN_in_the_large_cell": 0.4}, "below_conduction_band_in_HSE06_eV": 2.76}, {"transition": "(+1/0)", "above_valence_band_eV": {"HSE06": 0.86, "r2SCAN": 0.81, "r2SCAN_in_the_large_cell": 0.8}, "below_conduction_band_in_HSE06_eV": 2.34}, {"transition": "(0/-1)", "above_valence_band_eV": {"HSE06": 1.6, "r2SCAN": 1.42, "r2SCAN_in_the_large_cell": 1.41}, "below_conduction_band_in_HSE06_eV": 1.6}]}, "F_i": {"stable_charges_in_HSE06": [1, -1], "charge_transition_levels": [{"transition": "(+1/-1)", "above_valence_band_eV": {"HSE06": 0.73, "r2SCAN": 0.1, "r2SCAN_in_the_large_cell": 0.1}, "below_conduction_band_in_HSE06_eV": 2.47}], "levels_of_metastable_charges_between": [{"transition": "(+1/0)", "above_valence_band_eV": {"HSE06": 0.78, "r2SCAN": 0.05, "r2SCAN_in_the_large_cell": 0.05}, "below_conduction_band_in_HSE06_eV": 2.42}, {"transition": "(0/-1)", "above_valence_band_eV": {"HSE06": 0.67, "r2SCAN": 0.16, "r2SCAN_in_the_large_cell": 0.14}, "below_conduction_band_in_HSE06_eV": 2.52}]}}, "states": [{"method": "HSE06", "charge": 3, "stable_for_fermi_levels_eV": null, "net_spin_μB": 0, "structure": "One F lies between the sites, with 3 Ga at 1.97 to 2.41 Å and 3 N at 2.09 to 2.55 Å. One Mn lies 0.36 Å from a 4-fold site of Ga, with 4 N at 1.49 to 1.79 Å. Those two atoms are 3.37 Å apart. Of the host's other atoms, these have drawn apart: Ga–N from 1.95 to 2.98 Å and Ga–N from 1.95 to 2.95 Å.", "energy_eV": {"HSE06": -917.977}, "of_which_Kumagai_Oba_correction_eV": 1.61}, {"method": "HSE06", "charge": 2, "stable_for_fermi_levels_eV": [0.0, 0.14], "net_spin_μB": 1, "structure": "One F lies between the sites, with 2 Ga at 1.90 to 1.91 Å and 1 N at 2.05 Å. One Mn lies on a 4-fold site of Ga, with 4 N at 1.55 to 1.90 Å. Those two atoms are 3.09 Å apart. Of the host's other atoms, these have drawn apart: Ga–N from 1.95 to 2.99 Å and N–Ga from 1.95 to 2.98 Å. Its largest moments, in μB, are 1.64 on Mn and -0.49 on N. With opposed moments it may be a broken-symmetry stand-in, in which case the true spin state and the gaps to other spins may differ.", "energy_eV": {"HSE06": -918.883}, "of_which_Kumagai_Oba_correction_eV": 0.771, "nearest_atoms": ["F 0.34 0.19 1.49", "Mn -0.34 -0.19 -1.49", "N -0.83 -0.47 -0.05", "N -0.34 1.58 -1.90", "N 1.19 -1.09 -1.89", "N -1.92 -1.11 -2.01", "Ga 1.59 -1.24 1.53", "Ga -0.28 2.00 1.53", "Ga -0.27 -0.16 3.93", "N 1.35 -1.15 3.42", "N -0.32 1.74 3.41"], "next_state_found": {"method": "HSE06", "higher_by_eV": {"HSE06": 0.1}, "net_spin_μB": 1, "structure": "One F lies between the sites, with 3 Ga at 1.89 to 2.24 Å and 1 N at 2.08 Å. One Mn lies on a 4-fold site of Ga, with 4 N at 1.58 to 1.89 Å. Those two atoms are 3.41 Å apart. Of the host's other atoms, these have drawn apart: Ga–N from 1.95 to 3.16 Å. Its largest moments, in μB, are 1.72 on Mn and -0.55 on N. With opposed moments it may be a broken-symmetry stand-in, in which case the true spin state and the gaps to other spins may differ."}}, {"method": "HSE06", "charge": 1, "stable_for_fermi_levels_eV": [0.14, 0.48], "net_spin_μB": 2, "structure": "One Mn lies on a 4-fold site of Ga, with 1 F at 1.84 Å and 4 N at 1.87 to 1.90 Å. One F lies between the sites, with 1 Mn at 1.84 Å, 4 Ga at 2.02 to 2.60 Å and 6 N at 2.23 to 2.45 Å. Those two atoms are 1.84 Å apart. Its largest moments, in μB, are 2.67 on Mn, -0.20 on N, -0.19 on N and -0.19 on N.", "energy_eV": {"HSE06": -918.742}, "of_which_Kumagai_Oba_correction_eV": 0.224, "nearest_atoms": ["Mn 0.00 0.85 -0.35", "F 0.00 -0.85 0.35", "N 0.00 2.61 -0.97", "N 1.59 0.08 -1.06", "N -1.59 0.09 -1.06", "N 0.00 1.04 1.54", "Ga -1.58 -1.90 -0.36", "Ga 1.58 -1.90 -0.36", "N 1.66 -1.90 1.63", "N -1.66 -1.90 1.63", "N 0.00 -2.84 -1.06", "Ga 1.62 -0.05 2.21", "Ga -1.63 -0.04 2.21", "Ga 0.00 -2.78 2.22"], "next_state_found": {"method": "HSE06", "higher_by_eV": {"HSE06": 0.08}, "net_spin_μB": 2, "structure": "One F lies between the sites, with 2 Ga at 1.88 to 1.89 Å and 1 N at 2.13 Å. One Mn lies on a 4-fold site of Ga, with 4 N at 1.55 to 1.94 Å. Those two atoms are 3.17 Å apart. Of the host's other atoms, these have drawn apart: Ga–N from 1.95 to 2.97 Å and N–Ga from 1.95 to 2.91 Å. Its largest moments, in μB, are 2.42 on Mn and -0.49 on N. With opposed moments it may be a broken-symmetry stand-in, in which case the true spin state and the gaps to other spins may differ."}}, {"method": "HSE06", "charge": 0, "stable_for_fermi_levels_eV": [0.48, 1.08], "net_spin_μB": 3, "structure": "One Mn lies on a 4-fold site of Ga, with 1 F at 1.81 Å and 4 N at 1.92 to 2.02 Å. One F lies between the sites, with 1 Mn at 1.81 Å, 4 Ga at 2.04 to 2.58 Å and 6 N at 2.28 to 2.47 Å. Those two atoms are 1.81 Å apart. Its largest moments, in μB, are 3.21 on Mn, -0.15 on N and -0.13 on N.", "energy_eV": {"HSE06": -918.26}, "of_which_Kumagai_Oba_correction_eV": 0, "nearest_atoms": ["Mn 0.00 0.83 -0.35", "F 0.00 -0.83 0.35", "N 0.00 2.64 -1.00", "N -1.61 0.02 -1.13", "N 1.61 0.02 -1.13", "N -0.01 1.04 1.65", "Ga -1.58 -1.88 -0.39", "Ga 1.58 -1.88 -0.39", "N 1.66 -1.90 1.61", "N -1.66 -1.90 1.61", "N 0.00 -2.85 -1.08", "Ga 1.58 -0.03 2.21", "Ga -1.59 -0.03 2.21", "Ga 0.00 -2.78 2.20"], "next_state_found": {"method": "HSE06", "higher_by_eV": {"HSE06": 0.47}, "net_spin_μB": 5, "structure": "One F lies between the sites, with 1 Mn at 1.81 Å, 5 Ga at 2.19 to 2.83 Å and 6 N at 2.23 to 2.65 Å. One Mn lies 0.39 Å from a 4-fold site of Ga, with 1 F at 1.81 Å and 3 N at 1.94 to 1.96 Å. Those two atoms are 1.81 Å apart. Its largest moments, in μB, are 3.78 on Mn, 0.82 on N and 0.10 on F."}}, {"method": "HSE06", "charge": -1, "stable_for_fermi_levels_eV": [1.08, 2.99], "net_spin_μB": 4, "structure": "One F lies between the sites, with 1 Mn at 1.81 Å, 4 Ga at 2.03 to 2.58 Å and 6 N at 2.30 to 2.46 Å. One Mn lies on a 4-fold site of Ga, with 1 F at 1.81 Å and 4 N at 1.95 to 2.08 Å. Those two atoms are 1.81 Å apart. Its largest moments, in μB, are 3.75 on Mn.", "energy_eV": {"HSE06": -917.184}, "of_which_Kumagai_Oba_correction_eV": 0.097, "nearest_atoms": ["F 0.73 0.42 0.35", "Mn -0.73 -0.42 -0.35", "N -2.32 -1.34 -1.00", "Ga 0.82 2.32 -0.38", "Ga 2.42 -0.45 -0.38", "N 0.89 -1.48 -1.11", "N -0.83 1.51 -1.11", "N -0.86 -0.50 1.73", "N 2.49 -0.48 1.63", "N 0.83 2.40 1.63", "N 2.48 1.43 -1.06", "Ga 0.82 -1.35 2.22", "Ga -0.76 1.39 2.22", "Ga 2.41 1.39 2.21"], "next_state_found": {"method": "HSE06", "higher_by_eV": {"HSE06": 0.64}, "net_spin_μB": 4, "structure": "One Mn lies on a 4-fold site of Ga, with 4 N at 1.97 to 2.13 Å and 1 F at 2.04 Å. One F lies between the sites, with 5 Ga at 2.02 to 2.55 Å, 1 Mn at 2.04 Å and 6 N at 2.25 to 2.56 Å. Those two atoms are 2.04 Å apart. Its largest moments, in μB, are 3.79 on Mn."}}, {"method": "HSE06", "charge": -2, "stable_for_fermi_levels_eV": [2.99, 3.2], "net_spin_μB": 5, "structure": "One Mn lies on a 4-fold site of Ga, with 4 N at 2.09 to 2.11 Å and 1 F at 2.47 Å. One F lies between the sites, with 5 Ga at 1.98 to 2.56 Å, 6 N at 2.31 to 2.46 Å and 1 Mn at 2.47 Å. Those two atoms are 2.47 Å apart. Its largest moments, in μB, are 4.55 on Mn.", "energy_eV": {"HSE06": -914.199}, "of_which_Kumagai_Oba_correction_eV": 0.524, "nearest_atoms": ["Mn -0.76 -0.44 0.87", "F 0.76 0.44 -0.87", "Ga -0.79 1.38 -1.66", "Ga 0.80 -1.38 -1.66", "Ga 2.35 1.35 -1.66", "N -2.49 -1.43 0.22", "N -0.80 -0.47 2.96", "N -0.90 1.58 0.29", "N 0.93 -1.57 0.28", "N 2.47 1.42 0.34", "N -0.87 -0.50 -2.38", "N 0.80 2.36 -2.39", "N 2.45 -0.49 -2.39", "Ga 0.78 2.29 0.89", "Ga 2.38 -0.48 0.89"]}], "search": {"charges_tried": [-3, -2, -1, 0, 1, 2, 3, 4, 5], "r2SCAN_relaxations_in_the_small_cell": 671, "r2SCAN_relaxations_in_the_main_cell": 51, "HSE06_relaxations": 38}, "host_crystal": {"lattice": "relaxed in r²SCAN", "primitive_cell_Å": ["3.1830 0.0000 0.0000", "-1.5915 2.7566 0.0000", "0.0000 0.0000 5.1833"], "atoms_Å": ["Ga 0.0000 1.8377 0.0001", "Ga 1.5915 0.9189 2.5917", "N 0.0000 1.8377 1.9530", "N 1.5915 0.9189 4.5447"], "static_permittivity_in_r2SCAN_xx_yy_zz": [9.6, 9.6, 10.6], "supercells": {"small": {"atoms": 72, "nearest_image_Å": 9.9}, "main": {"atoms": 156, "nearest_image_Å": 12.6, "matrix": [[3, -1, 1], [-2, -3, 2], [1, -2, -2]], "k_point": [0.23, 0.27, 0.25]}, "large": {"atoms": 312, "nearest_image_Å": 16.4}}}, "notes_on_the_results": {"notes_with_values_in_HSE06_unless_they_name_another_method": ["In r²SCAN, at some Fermi levels, the atoms of Mn_Ga–F_i are lower as another defect of charge +3, which isn't counted. There: One F lies on a 4-fold site of N, with 3 Ga at 2.09 to 2.19 Å, 1 Mn at 2.40 Å and 1 N at 2.53 Å. One Mn lies 0.32 Å from a 4-fold site of Ga, with 4 N at 1.75 to 1.98 Å. One N lies 0.90 Å from a 4-fold site of N, with 1 N at 1.31 Å, 1 Mn at 1.75 Å and 1 Ga at 1.98 Å. Of the host's other atoms, these have drawn apart: Ga–N from 1.95 to 2.84 Å. Its largest moments, in μB, are 2.69 on Mn, -0.46 on N and -0.24 on N. With opposed moments it may be a broken-symmetry stand-in, in which case the true spin state and the gaps to other spins may differ.", "In r²SCAN, at some Fermi levels, the atoms of F_i are lower as another defect of charge +2, which isn't counted. There: One N lies between the sites, with 1 N at 1.38 Å and 2 Ga at 1.82 to 2.11 Å. One F lies 0.53 Å from a 4-fold site of N, with 4 Ga at 2.00 to 2.55 Å and 1 N at 2.40 Å. Those two atoms are 2.40 Å apart. Of the host's other atoms, these have drawn apart: N–Ga from 1.95 to 2.65 Å. Its largest moments, in μB, are 0.63 on N and 0.22 on N."]}, "run_times": ["search of many r²SCAN relaxations, four at a time, in the small cell, 12 runs (72 to 73 atoms): 861 to 4,597 s each on 16 vCPUs (AMD EPYC).", "r²SCAN relaxation, in the main cell, 52 runs: 49 to 532 s each on 8 vCPUs (AMD EPYC, Intel Xeon).", "HSE06 band edges, in the primitive cell (4 atoms): 11 s on 32 vCPUs (AMD EPYC).", "r²SCAN band edges, in the primitive cell, 2 runs (4 atoms): 6 to 9 s each on 32 vCPUs (AMD EPYC).", "HSE06 relaxation, in the main cell, 39 runs: 6 to 30 s each on one H100.", "r²SCAN relaxation, in the large cell: 58 s on 32 vCPUs (AMD EPYC).", "r²SCAN relaxation, in the large cell, 5 runs: 9 to 13 s each on one H100."]}